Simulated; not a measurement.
{"formula": "SrCa2WN4", "space_group": "Pbca", "property": "electronic permittivity and Born charges", "method": {"name": "HSE06 perturbation theory, with the ions held, on the structure from r²SCAN", "program": "dft", "known_error": "In our tests of HSE06 on 19 crystals without moments, the electronic permittivity was typically 2% from the measured one, and at worst 35% too low."}, "notes": ["The indices and the reflectance, at normal incidence, hold well below the gap and above the vibrations, and the polarisability is by Clausius and Mossotti's relation. A single permittivity is a mean over directions, and the single index and the reflectance follow from the mean electronic permittivity. The principal indices are listed lowest first, and the birefringence is their spread.", "Tensors have x along a and y in the plane of a and b, and a Born tensor is that of the atom at its site's listed position, with a row for each direction of the field. An element's sites are numbered in the structure's order.", "The structure's stability wasn't tested in HSE06.", "The values leave out spin–orbit coupling.", "The remaining notes are on the crystal's structure and ground state.", "The gap in r²SCAN is typically 20 to 30% too narrow, by our tests."], "values": {"electronic_permittivity": 4.65, "refractive_index": 2.16, "principal_refractive_indices": [2.139, 2.151, 2.179], "birefringence": 0.04, "reflectance_below_the_gap": 0.134, "electronic_polarisability_Å3_per_formula_unit": 17.5, "electronic_permittivity_tensor": [[4.58, 0, 0], [0, 4.63, 0], [0, 0, 4.75]], "born_charges_e": [{"site": "Sr", "mean": 2.46, "tensor": [[1.91, 0.14, 0.27], [0.28, 2.74, 0.11], [0.45, 0.14, 2.74]]}, {"site": "Ca1", "mean": 2.4, "tensor": [[2.76, -0.19, -0.03], [-0.13, 2.07, -0.14], [-0.08, -0.22, 2.38]]}, {"site": "Ca2", "mean": 2.26, "tensor": [[2.4, 0.25, -0.04], [0.27, 2.14, 0.15], [-0.19, 0.26, 2.23]]}, {"site": "W", "mean": 2.84, "tensor": [[2.81, 0.01, -0.32], [0.04, 2.83, -0.12], [-0.16, 0.03, 2.88]]}, {"site": "N1", "mean": -2.39, "tensor": [[-2.83, -0.93, -0.34], [-1.16, -2.36, -0.29], [-0.63, -0.27, -2.0]]}, {"site": "N2", "mean": -2.55, "tensor": [[-2.13, 0.56, 0.64], [0.73, -3.12, -1.2], [0.52, -1.16, -2.39]]}, {"site": "N3", "mean": -2.49, "tensor": [[-2.7, -0.83, 0.72], [-0.86, -2.27, 0.98], [0.81, 0.86, -2.51]]}, {"site": "N4", "mean": -2.53, "tensor": [[-2.23, 0.13, -1.08], [0.26, -2.02, 0.8], [-0.85, 0.76, -3.34]]}]}, "structure": {"cell": {"a": 9.284, "b": 11.32, "c": 10.15}, "sites": [["Sr", "8c", 0.1881, 0.118, 0.2221], ["Ca", "8c", 0.0284, 0.1018, 0.6216], ["Ca", "8c", 0.1322, 0.6395, 0.533], ["W", "8c", 0.1913, 0.1118, 0.8983], ["N", "8c", 0.0535, 0.0042, 0.8385], ["N", "8c", 0.1056, 0.2309, -0.0014], ["N", "8c", 0.1829, 0.5268, 0.0063], ["N", "8c", 0.2068, 0.6738, 0.7566]], "relaxed_in": "r²SCAN", "starting_structure": "a measured one from the Crystallography Open Database"}, "ground_state": {"method": "r²SCAN", "program": "dft", "energy_above_hull_meV_per_atom": 0, "magnetic_order": "none"}, "run_times": {"this_property": ["HSE06 single point (64 atoms, 4 k-points): 30 s on 16 vCPUs (AMD EPYC).", "HSE06 DFPT permittivity and Born charges with their ground state (64 atoms, 4 k-points, further k-points of its own for the field's response): 7.5 min on 32 vCPUs (Intel Xeon).", "Together these used 4.1 vCPU-hours."]}}